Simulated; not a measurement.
{"formula": "NaTlHgCl4", "space_group": "P2_1/m", "property": "Bader charges", "method": {"name": "r²SCAN+rVV10, with Bader's analysis of the density", "program": "our DFT code", "known_error": "In our tests on over 100 crystals, our DFT code's and VASP's mean charges of an element differed by 0.01 e in the median, and by about 0.3 e at most, in perchlorates, where our DFT code's match a calculation with all the electrons."}, "notes": ["A Bader charge is not an oxidation state: in a salt it's usually smaller, and in an alloy it also counts how the atoms share the space.", "Our own script averages the atoms' charges, and gives any maximum of the density on a bond between two like atoms of a non-metal or metalloid to those atoms.", "The values leave out spin–orbit coupling.", "The remaining notes are on the crystal's structure and ground state.", "Without spin–orbit coupling, the gap in r²SCAN+rVV10 of a halide of Tl or Pb is typically about 10% too narrow."], "values": {"mean_charges_e": {"Na": 0.89, "Tl": 0.78, "Hg": 0.84, "Cl": -0.63}, "mean_basin_volumes_Å3": {"Na": 9.9, "Tl": 31.2, "Hg": 22.8, "Cl": 32.5}}, "structure": {"cell": {"a": 6.909, "b": 6.945, "c": 8.44, "beta": 106.64}, "sites": [["Na", "2e", 0.2103, 0.25, 0.0561], ["Tl", "2e", 0.2226, 0.25, 0.5456], ["Hg", "2e", 0.7549, 0.25, 0.1695], ["Cl", "2e", 0.5033, 0.25, 0.8941], ["Cl", "2e", 0.5609, 0.25, 0.376], ["Cl", "4f", -0.0222, 0.0107, 0.7794]], "relaxed_in": "r²SCAN+rVV10", "starting_structure": "a calculated one from the Alexandria database"}, "ground_state": {"method": "r²SCAN+rVV10", "program": "our DFT code", "energy_above_hull_meV_per_atom": 80, "magnetic_order": "none"}, "run_times": {"this_property": ["Our DFT code, r²SCAN+rVV10 single point with Bader charges (14 atoms, 96 k-points): 11 s on 16 vCPUs (Intel Xeon)."]}}